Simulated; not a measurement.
{"title": "The residual resistivity of Al (fcc) with Si on sites of Al, 12.0 for each 100 of all its sites", "composition, at.%": {"Al": 88.0, "Si": 12.0}, "the perfect crystal": "Al (fcc), Fm-3m (225)", "series": ["The residual resistivity of Al (fcc) with Si on sites of Al", "The residual resistivity of Al (fcc) with defects, about 12 for each 100 of all the crystal's sites", "The residual resistivity of metals with Si on sites of the host, about 12 for each 100 of all the crystal's sites"], "method": "The Kubo–Greenwood formula, summed by our own script on the levels and velocities of plane-wave PAW DFT in VASP 6.6.1, in r²SCAN, PBEsol and LDA, all on structures that PBEsol relaxed at 400 eV on 2×2×2 k-points. Each method has one self-consistent run on each cell, on 8 other inequivalent k-points, at 400 eV, with a Gaussian smearing of 0.1 eV and the PBE PAW datasets Al and Si. The runs have no spin, and no moments were tried. A periodic cell conducts perfectly by itself, so each one's conductivity, as a mean over directions, was summed with an added scattering rate η of 0.1 to 0.5 eV (a Lorentzian's half width), and fitted to 1/(ρ + aη) + cη. The result is the cells' mean ρ, and the extrapolation is our own. The atoms are at rest, so it leaves out phonons, as well as grain boundaries, surfaces, spin–orbit coupling and localisation beyond the cell.", "structures found by": "Three supercells of different shapes each had 208 Al sites. In each, 25 random Al atoms were replaced by Si. Each cell was shaken and relaxed on the learned potential PET-MAD, and PBEsol then relaxed its atoms and its cell. The disorder is frozen in, and wasn't annealed. We didn't calculate whether the crystal would hold so much, or would hold it in this form, so a real film may instead have other defects, clusters or a second phase.", "our tests": "We compared about 680 of our results with about 3 defects for each 100 sites, in PBEsol, with the dilute limit by another method and program, which they needn't match exactly. In hosts with ample carriers, about 530 defects with no spin gave a median of 0.99 times that limit, with four fifths between 0.78 and 1.22 times, and all between 0.3 and 2.5. Another 70 weak scatterers, whose limit is under 5 µΩ·cm, gave 0.8 to 2.3 times, and 34 that were run with spin 0.2 to 1.9. In semimetals and other hosts with few carriers, 46 gave 0.1 to 3.3 times. That leaves out the cases that we call unresolved and ten whose guests lay in another place, and no larger amount was compared. The functionals share these errors, so their spread is no bound on them.", "lab check": "This method narrowly passed its lab check on crystals. r²SCAN (or PBEsol, for three with moments) was off by a factor of 1.32 on average, where our limit for passing is 1.35, against the measured residual resistivities of 21 crystals with 2 to 26% of vacancies or solutes. It gave 0.6 to 1.3 times the measured value, but 3.5 times for one nitride whose perfect crystal is unstable. It put in the right order all ten pairs that differ only in amount, and whose measured values differ by over 20%. None had interstitials or exchanged atoms, and none was of NiAl, TiN, Ru, Mo, Rh or Ir.", "results": {"r²SCAN": {"the residual resistivity, in µΩ·cm": 5.6, "the same from each cell alone, µΩ·cm": [5.3, 5.6, 5.8], "the same from η of 0.2 to 0.6 eV, µΩ·cm": 6.0, "the same for the perfect crystal, which should give zero, µΩ·cm": 0.0, "states at the Fermi level, per eV and atom": 0.38, "the perfect crystal's states there": 0.41}, "PBEsol": {"the residual resistivity, in µΩ·cm": 4.9, "the same from each cell alone, µΩ·cm": [4.7, 4.8, 5.1], "the same from η of 0.2 to 0.6 eV, µΩ·cm": 5.2, "the same for the perfect crystal, which should give zero, µΩ·cm": 0.1, "states at the Fermi level, per eV and atom": 0.41, "the perfect crystal's states there": 0.43}, "LDA": {"the residual resistivity, in µΩ·cm": 4.7, "the same from each cell alone, µΩ·cm": [4.6, 4.7, 4.9], "the same from η of 0.2 to 0.6 eV, µΩ·cm": 5.0, "the same for the perfect crystal, which should give zero, µΩ·cm": 0.1, "states at the Fermi level, per eV and atom": 0.41, "the perfect crystal's states there": 0.42}}, "the methods' range, as % of their mean": 18, "the resistivity over the number of defects for each 100 of all the sites, µΩ·cm": {"r²SCAN": 0.47, "PBEsol": 0.41, "LDA": 0.39}, "each element's rough share of the states at the Fermi level within the atoms' spheres, in r²SCAN, %": {"Al": 82, "Si": 18}, "the relaxed cells, in PBEsol": {"density, g/cm³": 2.83, "the perfect crystal's density, g/cm³": 2.76, "swelling over the perfect crystal with as many sites, % by volume (unsure by 0.5 points or more)": -1.9, "the largest principal strain of any cell against the perfect crystal, at equal volumes, % (unsure by up to 2 points)": 1.5, "rms move of the atoms from their sites, Å": 0.04, "shortest and typical distance from an atom of the first element to the nearest of the second, Å": {"Si–Si": [2.73, 2.91], "Si–Al": [2.71, 2.77], "Al–Al": [2.74, 2.8]}}, "the first cell": {"vectors, Å": [[3.889, -9.896, 9.945], [4.055, -8.068, -12.153], [13.898, 5.993, -0.059]], "atoms, Å": [["Al", 17.92, -4.04, -10.25], ["Al", 17.96, -6.01, -8.21], ["Al", 17.92, -8.01, -6.22], ["Al", 15.94, -12.01, -4.25], ["Al", 17.91, -10.01, -4.21], ["Al", 19.87, -8.0, -4.22], ["Al", 17.85, -12.0, -2.24], ["Al", 11.98, -6.06, -10.22], ["Al", 13.88, -4.03, -10.21], ["Al", 15.93, -2.06, -10.21], ["Al", 9.95, -10.03, -8.21], ["Al", 11.95, -8.03, -8.21], ["Al", 13.94, -6.02, -8.21], ["Al", 15.93, -4.02, -8.21], ["Al", 9.95, -12.0, -6.19], ["Al", 11.94, -10.02, -6.19], ["Al", 13.93, -8.01, -6.2], ["Al", 15.94, -6.0, -6.19], ["Al", 17.99, -4.02, -6.22], ["Al", 9.96, -13.99, -4.17], ["Al", 11.95, -12.01, -4.18], ["Al", 13.93, -10.01, -4.19], ["Al", 15.91, -8.0, -4.19], ["Al", 17.9, -5.99, -4.19], ["Al", 9.95, -15.95, -2.16], ["Al", 11.94, -13.99, -2.14], ["Al", 13.96, -12.01, -2.21], ["Al", 15.9, -10.0, -2.19], ["Al", 17.88, -7.99, -2.21], ["Al", 17.86, -9.97, -0.22], ["Al", 19.84, -7.98, -0.21], ["Al", 6.04, -8.05, -10.16], ["Al", 10.09, -4.04, -10.16], ["Al", 7.96, -8.05, -8.17], ["Al", 9.98, -6.03, -8.19], ["Al", 13.89, -2.07, -8.18], ["Al", 15.94, -0.07, -8.16], ["Al", 7.88, -10.02, -6.2], ["Al", 9.94, -8.02, -6.18], ["Al", 11.93, -6.01, -6.18], ["Al", 13.93, -4.02, -6.17], ["Al", 15.93, -2.04, -6.17], ["Al", 7.95, -11.99, -4.16], ["Al", 9.92, -10.0, -4.17], ["Al", 11.92, -7.99, -4.17], ["Al", 13.93, -6.0, -4.16], ["Al", 15.92, -4.01, -4.17], ["Al", 7.93, -13.99, -2.17], ["Al", 9.93, -11.99, -2.16], ["Al", 11.93, -9.99, -2.18], ["Al", 13.92, -7.97, -2.16], ["Al", 17.86, -3.99, -2.16], ["Al", 7.93, -15.96, -0.19], ["Al", 11.92, -11.97, -0.18], ["Al", 13.89, -9.97, -0.16], ["Al", 15.88, -7.96, -0.17], ["Al", 17.85, -5.97, -0.18], ["Al", 13.92, -11.97, 1.81], ["Al", 15.85, -9.95, 1.82], ["Al", 17.85, -7.96, 1.84], ["Al", 4.06, -8.05, -8.13], ["Al", 6.04, -6.04, -8.18], ["Al", 8.01, -4.07, -8.19], ["Al", 7.96, -6.03, -6.14], ["Al", 9.95, -4.03, -6.14], ["Al", 11.93, -2.02, -6.13], ["Al", 13.94, -0.04, -6.14], ["Al", 5.98, -9.99, -4.13], ["Al", 7.93, -8.01, -4.15], ["Al", 9.93, -5.99, -4.13], ["Al", 11.92, -4.0, -4.14], ["Al", 13.91, -2.02, -4.13], ["Al", 15.92, -0.02, -4.16], ["Al", 5.97, -11.97, -2.14], ["Al", 9.9, -7.99, -2.15], ["Al", 11.9, -5.98, -2.15], ["Al", 13.9, -3.99, -2.14], ["Al", 15.91, -1.99, -2.14], ["Al", 7.94, -11.96, -0.15], ["Al", 9.93, -9.97, -0.14], ["Al", 11.9, -7.97, -0.14], ["Al", 13.9, -5.97, -0.14], ["Al", 15.88, -3.98, -0.15], ["Al", 7.92, -13.95, 1.84], ["Al", 9.92, -11.96, 1.85], ["Al", 11.92, -9.96, 1.88], ["Al", 13.88, -7.96, 1.88], ["Al", 15.86, -5.96, 1.87], ["Al", 17.84, -3.95, 1.84], ["Al", 15.83, -7.95, 3.85], ["Al", 17.83, -5.94, 3.85], ["Al", 4.02, -6.03, -6.12], ["Al", 6.01, -4.05, -6.1], ["Al", 8.01, -2.04, -6.1], ["Al", 4.02, -8.0, -4.12], ["Al", 7.93, -4.01, -4.06], ["Al", 9.92, -2.02, -4.07], ["Al", 11.91, -0.03, -4.1], ["Al", 13.93, 1.98, -4.12], ["Al", 5.96, -8.0, -2.12], ["Al", 7.9, -5.98, -2.15], ["Al", 11.84, -2.01, -2.09], ["Al", 13.89, -0.01, -2.13], ["Al", 5.94, -9.95, -0.13], ["Al", 7.92, -7.98, -0.13], ["Al", 9.9, -5.97, -0.15], ["Al", 11.88, -3.97, -0.13], ["Al", 13.89, -1.98, -0.12], ["Al", 15.9, 0.0, -0.13], ["Al", 5.92, -11.96, 1.88], ["Al", 7.91, -9.96, 1.88], ["Al", 9.9, -7.96, 1.89], ["Al", 11.89, -5.96, 1.89], ["Al", 13.88, -3.97, 1.89], ["Al", 15.87, -1.96, 1.87], ["Al", 7.9, -11.96, 3.89], ["Al", 9.89, -9.95, 3.89], ["Al", 11.87, -7.94, 3.92], ["Al", 13.86, -5.94, 3.93], ["Al", 15.86, -3.95, 3.88], ["Al", 13.85, -7.94, 5.88], ["Al", 15.83, -5.9, 5.88], ["Al", 4.04, -4.04, -4.08], ["Al", 6.01, -2.04, -4.04], ["Al", 7.98, -0.01, -4.09], ["Al", 4.04, -6.0, -2.11], ["Al", 11.91, 2.0, -2.09], ["Al", 13.89, 4.0, -2.09], ["Al", 5.96, -5.96, -0.12], ["Al", 8.0, -3.9, -0.2], ["Al", 11.87, 0.02, -0.12], ["Al", 13.88, 2.02, -0.1], ["Al", 5.92, -7.95, 1.89], ["Al", 7.92, -5.94, 1.88], ["Al", 9.91, -3.96, 1.9], ["Al", 11.9, -1.97, 1.92], ["Al", 13.88, 0.04, 1.9], ["Al", 5.9, -9.94, 3.92], ["Al", 7.9, -7.95, 3.9], ["Al", 9.9, -5.97, 3.94], ["Al", 11.9, -3.96, 3.95], ["Al", 13.89, -1.96, 3.92], ["Al", 15.86, 0.05, 3.91], ["Al", 5.9, -11.93, 5.89], ["Al", 7.9, -9.92, 5.9], ["Al", 15.85, -1.96, 5.91], ["Al", 11.84, -7.9, 7.86], ["Al", 13.83, -5.91, 7.86], ["Al", 15.81, -3.92, 7.91], ["Al", 2.01, -4.01, -2.07], ["Al", 3.99, -2.01, -2.06], ["Al", 5.99, -0.01, -2.08], ["Al", 3.98, -3.98, -0.08], ["Al", 5.98, -2.0, -0.12], ["Al", 8.0, -0.02, -0.13], ["Al", 9.92, 2.02, -0.1], ["Al", 3.95, -5.96, 1.93], ["Al", 5.94, -3.97, 1.91], ["Al", 7.92, -1.97, 1.91], ["Al", 9.91, 0.03, 1.91], ["Al", 11.88, 2.05, 1.91], ["Al", 3.93, -7.95, 3.94], ["Al", 5.91, -5.95, 3.93], ["Al", 7.9, -3.95, 3.93], ["Al", 9.9, -1.96, 3.93], ["Al", 11.89, 0.06, 3.93], ["Al", 5.89, -7.93, 5.94], ["Al", 7.89, -5.95, 5.94], ["Al", 9.89, -3.96, 5.94], ["Al", 11.89, -1.95, 5.95], ["Al", 5.88, -9.91, 7.91], ["Al", 7.88, -7.92, 7.94], ["Al", 9.88, -5.95, 7.92], ["Al", 1.98, -1.99, -0.04], ["Al", 3.98, 0.0, -0.04], ["Al", 5.99, 1.99, -0.03], ["Al", 1.97, -3.96, 1.95], ["Al", 3.96, -1.98, 1.94], ["Al", 5.93, 0.03, 1.94], ["Al", 3.9, -3.94, 3.96], ["Al", 3.92, -5.93, 5.97], ["Al", 3.9, -7.92, 7.97], ["Al", 21.82, -11.96, -2.27], ["Si", 15.91, -14.0, -2.3], ["Si", 19.83, -9.98, -2.24], ["Si", 15.86, -11.9, -0.21], ["Si", 8.06, -6.09, -10.15], ["Si", 6.0, -10.03, -8.26], ["Si", 11.96, -4.07, -8.14], ["Si", 5.98, -12.03, -6.13], ["Si", 15.9, -6.0, -2.19], ["Si", 9.91, -13.96, -0.18], ["Si", 5.99, -7.99, -6.14], ["Si", 7.96, -9.99, -2.14], ["Si", 13.88, -9.95, 3.87], ["Si", 5.97, -6.07, -4.19], ["Si", 9.95, -4.04, -2.17], ["Si", 17.81, -3.93, 5.88], ["Si", 2.06, -4.05, -6.07], ["Si", 5.96, -4.02, -2.1], ["Si", 7.98, -1.95, -2.1], ["Si", 9.91, -0.01, -2.13], ["Si", 3.96, -7.95, -0.08], ["Si", 9.97, -1.97, -0.02], ["Si", 9.86, -7.93, 5.91], ["Si", 11.87, -5.93, 5.95], ["Si", 13.89, -3.91, 5.91], ["Si", 11.85, 4.02, -0.06]]}, "run_times": ["relaxations with the learned potential PET-MAD, and not DFT, 4 runs (208 atoms): 26 to 49 s each on 4 vCPUs (AMD EPYC, Intel Xeon).", "PBEsol relaxation, in VASP, 4 runs (208 atoms): 243 to 778 s each on 32 vCPUs (AMD EPYC).", "r²SCAN single point with optical matrix elements, in VASP, 6 runs (208 atoms): 614 to 1,974 s each on 32 vCPUs (AMD EPYC, Intel Xeon).", "PBEsol single point with optical matrix elements, in VASP, 6 runs (208 atoms): 307 to 900 s each on 32 vCPUs (AMD EPYC, Intel Xeon).", "LDA single point with optical matrix elements, in VASP, 6 runs (208 atoms): 200 to 1,071 s each on 32 vCPUs (AMD EPYC)."]}